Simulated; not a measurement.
{"material": "amorphous AlTaO₄ on Si₃Ge", "family": "amorphous insulators on silicon, germanium and other cubic channels", "design": {"channel": "Si3Ge", "host": "Al", "guest": "Ta", "share": 0.5, "nitrogen": 0}, "what": "one cell of amorphous AlTaO₄", "formula": "Al18Ta18O72", "method": "Quenched from the melt with the learned potential PET-MAD, which also gave the vibrations, and relaxed with its cell in r²SCAN (our DFT code). The gap with vibrations is from one snapshot, so its difference from the gap at rest is noisy. A gap is at Γ. It passes over one filled level for every 20 anions, and up to as many empty ones that are spread over fewer than ten atoms. The optical permittivity is from r²SCAN in VASP.", "check_against_measurements": {"summary": "This method failed its check, against internal photoemission from one group on 12 channels and photoemission from seven groups on silicon. Between channels, a change in the insulator's conduction edge over the channel's valence edge was 0.68 eV off (root mean square), where 0.5 was allowed and predicting no change gives 0.70. A change of insulator was 0.69 eV off for electrons, against 0.64, and 0.87 for holes, against 0.92. Without silica, both were about twice as far off as predicting no change. Against internal photoemission, the conduction edges of insulators other than silica lay 0.5 eV too low on silicon, on average, and 0.5 eV too high on germanium. Barriers for holes were 0.7 eV too high on average, and Al₂O₃'s and HfO₂'s on silicon 0.9 to 2.3 eV too high. Nine of the alloy channels weren't compared, SiGe among them. The channel's gap, which the barrier for electrons subtracts, is unchecked, as are the density, the permittivity and the bonds.", "properties": {}}, "caveats": ["By our own rule, a cell is partly crystallised if its cations' strongest Bragg peak is over half a perfect crystal's. Glassy ones have 0.15 to 0.4 of it, and some lie between.", "The hybrid's gaps of these glasses can miss those of real films by about 2 eV either way. Silica's is 9.9 eV against a measured 8.9 (Afanas'ev and Stesmans, 2000)."], "quench_ps": 13.8, "partly_crystallised": false, "density_g_cm3": 5.367, "optical_permittivity_zz": 3.263, "gap_ev": {"r2scan": 4.123, "hse06": 5.279, "dielectric_dependent_pbe0": 6.609, "dielectric_dependent_pbe0_with_vibrations": 6.359}, "cations": {"Al": {"anions_around": 4.333, "median_bond_angstrom": 1.781}, "Ta": {"anions_around": 5.667, "median_bond_angstrom": 1.963}}, "largest_force_left_ev_angstrom": 0.033, "structure_from_learned_potential": {"lattice_angstrom": [[11.479, 0.0, 0.0], [0.0, 11.479, 0.0], [0.0, 0.0, 11.479]], "sites_fractional": [["Ta", 0.7658, 0.6503, 0.4781], ["Al", 0.4887, 0.7456, 0.4401], ["Ta", 0.9034, 0.8324, 0.6779], ["O", 0.2657, 0.0104, 0.3197], ["Al", 0.0537, 0.0078, 0.5383], ["O", 0.2409, 0.5003, 0.2255], ["Al", 0.1453, 0.2455, 0.0461], ["O", 0.4691, 0.6776, 0.8251], ["O", 0.4335, 0.1585, 0.426], ["O", 0.1114, 0.3862, 0.0888], ["O", 0.24, 0.6923, 0.7588], ["Ta", 0.8378, 0.5184, 0.2417], ["O", 0.5236, 0.3202, 0.5879], ["O", 0.927, 0.9088, 0.5171], ["O", 0.7596, 0.509, 0.3831], ["O", 0.7787, 0.7506, 0.6105], ["O", 0.8686, 0.3397, 0.2514], ["O", 0.4205, 0.8858, 0.4151], ["Al", 0.6528, 0.5538, 0.0689], ["Ta", 0.097, 0.5397, 0.1388], ["Al", 0.2606, 0.9109, 0.4537], ["Al", 0.1523, 0.3874, 0.5438], ["O", 0.4688, 0.2567, 0.0752], ["O", 0.1533, 0.7006, 0.1666], ["Ta", 0.0178, 0.1103, 0.7909], ["O", 0.4128, 0.0574, 0.9256], ["O", 0.6001, 0.0912, 0.8058], ["Al", 0.1574, 0.7885, 0.6675], ["Ta", 0.227, 0.8129, 0.0676], ["O", 0.3302, 0.9305, 0.0947], ["O", 0.002, 0.5359, 0.2758], ["O", 0.9722, 0.0058, 0.9084], ["O", 0.31, 0.4776, 0.8964], ["O", 0.9273, 0.5345, 0.0788], ["O", 0.2718, 0.8045, 0.5677], ["Ta", 0.3171, 0.5228, 0.3648], ["O", 0.0374, 0.7279, 0.586], ["Ta", 0.5997, 0.235, 0.7023], ["O", 0.5769, 0.7008, 0.0593], ["Ta", 0.4061, 0.7757, 0.7119], ["Ta", 0.7751, 0.0258, 0.2723], ["O", 0.0626, 0.9178, 0.6964], ["O", 0.93, 0.9835, 0.2552], ["O", 0.9148, 0.4596, 0.8412], ["O", 0.7242, 0.341, 0.7205], ["Ta", 0.9164, 0.6058, 0.9218], ["Ta", 0.4168, 0.3617, 0.9528], ["O", 0.043, 0.4104, 0.6454], ["O", 0.3297, 0.915, 0.7607], ["O", 0.3196, 0.6856, 0.9988], ["O", 0.2116, 0.0289, 0.5485], ["Ta", 0.1103, 0.0337, 0.2557], ["O", 0.4043, 0.6568, 0.3505], ["O", 0.7217, 0.8931, 0.1775], ["O", 0.8752, 0.2984, 0.5249], ["O", 0.6915, 0.1372, 0.6044], ["O", 0.8983, 0.7812, 0.0228], ["O", 0.0541, 0.1013, 0.4083], ["O", 0.8326, 0.1313, 0.3998], ["O", 0.0335, 0.1861, 0.2151], ["O", 0.4172, 0.1289, 0.6775], ["Al", 0.2315, 0.6073, 0.8858], ["O", 0.8084, 0.945, 0.7421], ["O", 0.7377, 0.1491, 0.1802], ["Al", 0.2707, 0.139, 0.6388], ["Ta", 0.7288, 0.7874, 0.057], ["Al", 0.006, 0.8906, 0.9978], ["O", 0.6361, 0.719, 0.4134], ["O", 0.5019, 0.3121, 0.8314], ["O", 0.0804, 0.3404, 0.4146], ["O", 0.6889, 0.8809, 0.9351], ["O", 0.0426, 0.2227, 0.9354], ["O", 0.5397, 0.8913, 0.7385], ["Al", 0.6673, 0.9537, 0.8005], ["Ta", 0.9679, 0.2456, 0.3565], ["Al", 0.4654, 0.6445, 0.9698], ["O", 0.9339, 0.7184, 0.8015], ["O", 0.9621, 0.1022, 0.6227], ["O", 0.9127, 0.2427, 0.7705], ["O", 0.1151, 0.8775, 0.3935], ["O", 0.5145, 0.4998, 0.0097], ["O", 0.2222, 0.5152, 0.4946], ["O", 0.0925, 0.9228, 0.1272], ["O", 0.0938, 0.5929, 0.9587], ["O", 0.2098, 0.1258, 0.1284], ["O", 0.4813, 0.7104, 0.5847], ["Al", 0.8294, 0.1504, 0.5539], ["Al", 0.767, 0.2922, 0.1361], ["Al", 0.4478, 0.0189, 0.7801], ["Ta", 0.3723, 0.1138, 0.0642], ["O", 0.2842, 0.2523, 0.9737], ["O", 0.4102, 0.3956, 0.3864], ["O", 0.4785, 0.0657, 0.1881], ["O", 0.7506, 0.6443, 0.176], ["O", 0.267, 0.2811, 0.5661], ["O", 0.8092, 0.2917, 0.9974], ["Al", 0.92, 0.3133, 0.9078], ["Al", 0.0025, 0.7898, 0.4483], ["O", 0.1345, 0.8289, 0.9369], ["O", 0.8192, 0.5321, 0.5975], ["Al", 0.4096, 0.2911, 0.4976], ["O", 0.7527, 0.6127, 0.9558], ["Ta", 0.4726, 0.0305, 0.3436], ["Ta", 0.8785, 0.397, 0.6606], ["O", 0.631, 0.005, 0.3678], ["O", 0.1694, 0.1399, 0.7541], ["O", 0.8888, 0.7064, 0.3884], ["O", 0.705, 0.4342, 0.1512]]}, "structure_after_r2scan": {"lattice_angstrom": [[11.131, -0.133, -0.102], [-0.133, 11.47, 0.302], [-0.102, 0.302, 11.871]], "sites_fractional": [["Ta", 0.7748, 0.6473, 0.4794], ["Al", 0.4933, 0.7493, 0.4454], ["Ta", 0.9038, 0.8328, 0.6804], ["O", 0.2807, 0.0187, 0.3296], ["Al", 0.0476, 0.0297, 0.5377], ["O", 0.2517, 0.4975, 0.2157], ["Al", 0.1371, 0.235, 0.0591], ["O", 0.4759, 0.6696, 0.8196], ["O", 0.4478, 0.1684, 0.4258], ["O", 0.1101, 0.3792, 0.0936], ["O", 0.2409, 0.6997, 0.7637], ["Ta", 0.8366, 0.5076, 0.238], ["O", 0.52, 0.325, 0.5883], ["O", 0.9379, 0.9181, 0.5186], ["O", 0.7729, 0.5136, 0.3799], ["O", 0.7833, 0.7562, 0.6014], ["O", 0.8684, 0.3321, 0.2378], ["O", 0.4278, 0.891, 0.4275], ["Al", 0.652, 0.5491, 0.0676], ["Ta", 0.0992, 0.533, 0.1329], ["Al", 0.2674, 0.915, 0.4624], ["Al", 0.1405, 0.3827, 0.5314], ["O", 0.4933, 0.2444, 0.0477], ["O", 0.1619, 0.6941, 0.1628], ["Ta", 0.0132, 0.1056, 0.7884], ["O", 0.3949, 0.047, 0.9251], ["O", 0.5939, 0.0892, 0.8134], ["Al", 0.1769, 0.8323, 0.6949], ["Ta", 0.2368, 0.8087, 0.0674], ["O", 0.3432, 0.9226, 0.1094], ["O", 0.0051, 0.5306, 0.2676], ["O", 0.9669, 0.0083, 0.9142], ["O", 0.3065, 0.4814, 0.8994], ["O", 0.9238, 0.5299, 0.0768], ["O", 0.2789, 0.8137, 0.5791], ["Ta", 0.3147, 0.5296, 0.3563], ["O", 0.0513, 0.7572, 0.6117], ["Ta", 0.5899, 0.2321, 0.7031], ["O", 0.5734, 0.6941, 0.0546], ["Ta", 0.4123, 0.7715, 0.7081], ["Ta", 0.7704, 0.0133, 0.2702], ["O", 0.0557, 0.9417, 0.7147], ["O", 0.9325, 0.9793, 0.2656], ["O", 0.9166, 0.4562, 0.843], ["O", 0.7155, 0.3381, 0.733], ["Ta", 0.9118, 0.5964, 0.9199], ["Ta", 0.4168, 0.3591, 0.9434], ["O", 0.0392, 0.4035, 0.637], ["O", 0.3145, 0.9087, 0.7591], ["O", 0.3234, 0.6887, 0.9912], ["O", 0.2085, 0.03, 0.5536], ["Ta", 0.119, 0.019, 0.2555], ["O", 0.3983, 0.6701, 0.3575], ["O", 0.721, 0.8914, 0.1709], ["O", 0.8401, 0.311, 0.5344], ["O", 0.6801, 0.1361, 0.6093], ["O", 0.898, 0.7792, 0.0252], ["O", 0.0653, 0.0962, 0.3965], ["O", 0.8336, 0.1357, 0.3987], ["O", 0.042, 0.1763, 0.2008], ["O", 0.4141, 0.1271, 0.6807], ["Al", 0.2294, 0.6114, 0.8857], ["O", 0.8092, 0.9494, 0.7385], ["O", 0.7408, 0.1425, 0.1809], ["Al", 0.2663, 0.1447, 0.6377], ["Ta", 0.7282, 0.7862, 0.0561], ["Al", 0.0074, 0.8918, 0.0017], ["O", 0.6411, 0.718, 0.4128], ["O", 0.4812, 0.3132, 0.8166], ["O", 0.0604, 0.3292, 0.4129], ["O", 0.6871, 0.8804, 0.9334], ["O", 0.0446, 0.2186, 0.9381], ["O", 0.5339, 0.8948, 0.7416], ["Al", 0.6689, 0.9577, 0.8015], ["Ta", 0.9687, 0.2288, 0.3345], ["Al", 0.4659, 0.6361, 0.9608], ["O", 0.9244, 0.7194, 0.8057], ["O", 0.9584, 0.1205, 0.6139], ["O", 0.9085, 0.239, 0.7729], ["O", 0.1308, 0.8713, 0.3862], ["O", 0.5163, 0.4924, 0.0028], ["O", 0.2072, 0.5117, 0.4724], ["O", 0.0931, 0.9157, 0.1318], ["O", 0.0932, 0.5948, 0.9613], ["O", 0.2193, 0.1124, 0.1321], ["O", 0.4874, 0.7096, 0.5877], ["Al", 0.8161, 0.1592, 0.5471], ["Al", 0.7584, 0.2875, 0.1276], ["Al", 0.4361, 0.0149, 0.7866], ["Ta", 0.38, 0.1101, 0.0603], ["O", 0.2838, 0.251, 0.9885], ["O", 0.4165, 0.4093, 0.3859], ["O", 0.4811, 0.0785, 0.1953], ["O", 0.7502, 0.6371, 0.1703], ["O", 0.2632, 0.2805, 0.5528], ["O", 0.8048, 0.292, 0.9951], ["Al", 0.9185, 0.3048, 0.9057], ["Al", 0.0182, 0.7992, 0.467], ["O", 0.1386, 0.8392, 0.9422], ["O", 0.8118, 0.5354, 0.6037], ["Al", 0.412, 0.2972, 0.49], ["O", 0.7471, 0.6078, 0.9535], ["Ta", 0.4686, 0.0399, 0.3462], ["Ta", 0.87, 0.3925, 0.661], ["O", 0.6341, 0.9967, 0.3677], ["O", 0.1675, 0.1498, 0.7509], ["O", 0.91, 0.7086, 0.4082], ["O", 0.6963, 0.4256, 0.1513]]}, "run_times": ["r²SCAN and HSE06 on the channel's crystal in our DFT code (8 atoms): 120 s on 16 vCPUs (Intel Xeon).", "melt, quench and vibrations of the glass with PET-MAD, 6 runs (108 atoms): 1,697 to 1,790 s each on 4 vCPUs (AMD EPYC).", "r²SCAN relaxation of the glass in our DFT code, 6 runs (108 atoms): 125 to 575 s each on 16 vCPUs (AMD EPYC).", "levels of the glass in our DFT code, once with HSE06 and twice with dielectric-dependent PBE0, 6 runs (108 atoms): 189 to 618 s each on 16 vCPUs (AMD EPYC, Intel Xeon).", "melt and quench of the insulator on the channel with PET-MAD, 10 runs (224 atoms): 585 to 1,493 s each on 16 vCPUs (AMD EPYC, Intel Xeon).", "r²SCAN relaxation of the stack in our DFT code, 10 runs (224 atoms): 137 to 321 s each on 16 vCPUs (AMD EPYC, Intel Xeon)."]}